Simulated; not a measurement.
{"material": "amorphous Zr₀.₉Si₀.₁O₂ on GaN", "family": "amorphous insulators on GaN and silicon carbide", "design": {"channel": "GaN", "host": "Zr", "guest": "Si", "share": 0.1, "nitrogen": 0}, "what": "one cell of amorphous Zr₀.₉Si₀.₁O₂", "formula": "Zr30O66Si3", "method": "Quenched from the melt with the learned potential PET-MAD, which also gave the vibrations, and relaxed with its cell in r²SCAN (our DFT code). The gap with vibrations is from one snapshot, so its difference from the gap at rest is noisy. A gap is at Γ. It passes over one filled level for every 20 anions, and up to as many empty ones that are spread over fewer than ten atoms. The optical permittivity is from r²SCAN in VASP.", "check_against_measurements": {"summary": "Barriers for holes were compared with 18 photoemission values from three groups, mostly of simple oxides on GaN. A change of insulator within one group's values was 0.63 eV off, against 1.03 eV for predicting no change, but among the metal oxides alone it was hardly better than predicting no change. Barriers for electrons failed the same check (1.6 eV off, no better than no change), and oxynitrides, the interface's own dipole and the other properties are unchecked.", "properties": {"barrier for holes": {"bar": "missed, with an error in a change of 0.63 eV, where 0.5 was allowed and predicting no change gives 1.03", "least_change_taken_as_resolved": "0.65 eV"}}, "failed": {"barrier for electrons": "an error in a change of 1.63 eV, against a bar of 0.50 and 1.60 for predicting no change"}}, "known_limit": "Against 12 measured cases on GaN and SiC, ten of this method's conduction edges were within about 0.8 eV, as often high as low. MgO's was about 3 eV too low, and that of an oxide of Al and Ti 1.5 eV too high. So a change in the barrier for electrons between insulators was no better than predicting none.", "caveats": ["By our own rule, a cell is partly crystallised if its cations' strongest Bragg peak is over half a perfect crystal's. Glassy ones have 0.15 to 0.4 of it, and some lie between.", "The hybrid's gaps of these glasses can miss those of real films by about 2 eV either way. Silica's is 9.9 eV against a measured 8.9 (Afanas'ev and Stesmans, 2000), and MgO's barriers on GaN are 2.3 eV for holes and 0.1 for electrons, against a measured 1.2 and 2.8 (Supardan and colleagues, 2019)."], "quench_ps": 14.1, "partly_crystallised": false, "density_g_cm3": 5.121, "optical_permittivity_zz": 4.469, "gap_ev": {"r2scan": 4.312, "hse06": 5.397, "dielectric_dependent_pbe0": 5.915, "dielectric_dependent_pbe0_with_vibrations": 5.496}, "cations": {"Si": {"anions_around": 4.0, "median_bond_angstrom": 1.628}, "Zr": {"anions_around": 6.567, "median_bond_angstrom": 2.127}}, "largest_force_left_ev_angstrom": 0.024, "structure_from_learned_potential": {"lattice_angstrom": [[10.824, 0.0, 0.0], [0.0, 10.824, 0.0], [0.0, 0.0, 10.824]], "sites_fractional": [["O", 0.3412, 0.9163, 0.0536], ["O", 0.1776, 0.5733, 0.8032], ["O", 0.027, 0.4434, 0.3373], ["Si", 0.822, 0.4144, 0.1559], ["Zr", 0.9412, 0.2861, 0.3968], ["O", 0.8866, 0.5466, 0.146], ["Zr", 0.1362, 0.9242, 0.4739], ["Zr", 0.6558, 0.2105, 0.6835], ["O", 0.7214, 0.3945, 0.7176], ["O", 0.6014, 0.3466, 0.4987], ["Zr", 0.7369, 0.1563, 0.001], ["O", 0.7466, 0.3769, 0.0303], ["O", 0.4793, 0.4569, 0.788], ["Zr", 0.1152, 0.3992, 0.8253], ["O", 0.8606, 0.4656, 0.5172], ["O", 0.8262, 0.6659, 0.3696], ["O", 0.3581, 0.5117, 0.4543], ["Zr", 0.9544, 0.0859, 0.7416], ["O", 0.4068, 0.1588, 0.0292], ["O", 0.8809, 0.0511, 0.0555], ["Zr", 0.5491, 0.7115, 0.6901], ["Zr", 0.0055, 0.6298, 0.4081], ["O", 0.9628, 0.9818, 0.3917], ["O", 0.0823, 0.0482, 0.6062], ["O", 0.1062, 0.8757, 0.07], ["O", 0.7381, 0.7397, 0.619], ["O", 0.0641, 0.1788, 0.2942], ["O", 0.4974, 0.3804, 0.2462], ["Zr", 0.2255, 0.1806, 0.6298], ["O", 0.3677, 0.6322, 0.6779], ["Zr", 0.1062, 0.2787, 0.1373], ["O", 0.1018, 0.6793, 0.2553], ["Zr", 0.188, 0.6966, 0.6532], ["O", 0.3577, 0.6396, 0.2461], ["Si", 0.7547, 0.8598, 0.7026], ["Zr", 0.621, 0.8211, 0.9438], ["Zr", 0.2114, 0.9646, 0.9134], ["O", 0.5069, 0.5311, 0.013], ["O", 0.7593, 0.7458, 0.0432], ["Zr", 0.9214, 0.8505, 0.9924], ["O", 0.0724, 0.222, 0.7731], ["O", 0.3075, 0.3981, 0.9649], ["Zr", 0.4921, 0.0303, 0.1282], ["Zr", 0.427, 0.6876, 0.4171], ["Zr", 0.0222, 0.0058, 0.2011], ["Zr", 0.2672, 0.7998, 0.1827], ["O", 0.6179, 0.0137, 0.9734], ["O", 0.2715, 0.3474, 0.7244], ["O", 0.7415, 0.4092, 0.2871], ["O", 0.7864, 0.1435, 0.8103], ["O", 0.4601, 0.7431, 0.8714], ["O", 0.5964, 0.2623, 0.8813], ["O", 0.6643, 0.6374, 0.8322], ["O", 0.9954, 0.688, 0.951], ["O", 0.9147, 0.2978, 0.1747], ["O", 0.5052, 0.8179, 0.534], ["Zr", 0.6985, 0.5382, 0.4295], ["Zr", 0.786, 0.0112, 0.4459], ["O", 0.8575, 0.2441, 0.5994], ["O", 0.9563, 0.4424, 0.7428], ["Zr", 0.5981, 0.2512, 0.3251], ["O", 0.0919, 0.2844, 0.5149], ["O", 0.0254, 0.972, 0.8637], ["O", 0.5598, 0.5748, 0.5511], ["O", 0.038, 0.7722, 0.538], ["O", 0.6397, 0.1659, 0.1579], ["O", 0.1339, 0.1194, 0.0633], ["O", 0.2361, 0.385, 0.2261], ["O", 0.3019, 0.0303, 0.524], ["O", 0.2152, 0.8334, 0.7808], ["O", 0.129, 0.5486, 0.5294], ["O", 0.4063, 0.8641, 0.3117], ["O", 0.6104, 0.8877, 0.7465], ["O", 0.0646, 0.4164, 0.0079], ["O", 0.4742, 0.1073, 0.3093], ["O", 0.8085, 0.8596, 0.8424], ["O", 0.6197, 0.0833, 0.5336], ["Zr", 0.4424, 0.4123, 0.5968], ["Zr", 0.2044, 0.4081, 0.4202], ["O", 0.8298, 0.9689, 0.6292], ["O", 0.7847, 0.1784, 0.3672], ["O", 0.1745, 0.9317, 0.2904], ["O", 0.8962, 0.8581, 0.1905], ["Zr", 0.4025, 0.2553, 0.8723], ["O", 0.5977, 0.6503, 0.318], ["Zr", 0.7226, 0.7736, 0.227], ["Zr", 0.3544, 0.5874, 0.8784], ["Zr", 0.4656, 0.9816, 0.4524], ["Si", 0.8568, 0.3908, 0.6488], ["O", 0.5709, 0.8469, 0.1267], ["O", 0.2646, 0.7734, 0.4926], ["O", 0.4733, 0.2311, 0.6839], ["O", 0.3274, 0.2868, 0.4998], ["Zr", 0.3849, 0.4804, 0.1477], ["O", 0.6754, 0.9149, 0.345], ["O", 0.2531, 0.6347, 0.0437], ["Zr", 0.0601, 0.5943, 0.0827], ["Zr", 0.6407, 0.4671, 0.8929], ["O", 0.2882, 0.1054, 0.8077]]}, "structure_after_r2scan": {"lattice_angstrom": [[11.1, 0.029, 0.039], [0.029, 10.516, -0.261], [0.039, -0.261, 10.776]], "sites_fractional": [["O", 0.3393, 0.9293, 0.0584], ["O", 0.1791, 0.5738, 0.8022], ["O", 0.0278, 0.4269, 0.3307], ["Si", 0.8206, 0.4295, 0.1598], ["Zr", 0.9378, 0.2861, 0.4181], ["O", 0.8996, 0.5581, 0.1659], ["Zr", 0.1406, 0.9145, 0.4689], ["Zr", 0.6519, 0.2124, 0.686], ["O", 0.7266, 0.4009, 0.7246], ["O", 0.5968, 0.333, 0.5146], ["Zr", 0.7518, 0.1656, 0.0052], ["O", 0.7273, 0.4206, 0.0443], ["O", 0.4742, 0.4528, 0.7874], ["Zr", 0.1175, 0.4009, 0.8316], ["O", 0.8635, 0.4673, 0.5264], ["O", 0.8338, 0.6863, 0.3778], ["O", 0.3537, 0.504, 0.4502], ["Zr", 0.9546, 0.0804, 0.7411], ["O", 0.4175, 0.1764, 0.0339], ["O", 0.879, 0.0441, 0.055], ["Zr", 0.5323, 0.7173, 0.6881], ["Zr", 0.007, 0.6238, 0.4003], ["O", 0.9658, 0.9718, 0.391], ["O", 0.0856, 0.0363, 0.6089], ["O", 0.1033, 0.8599, 0.067], ["O", 0.7279, 0.7243, 0.6046], ["O", 0.0327, 0.1789, 0.2839], ["O", 0.5021, 0.3867, 0.2477], ["Zr", 0.2244, 0.1726, 0.6333], ["O", 0.3635, 0.6257, 0.6788], ["Zr", 0.0871, 0.2815, 0.1391], ["O", 0.1098, 0.6861, 0.2652], ["Zr", 0.1854, 0.6902, 0.6505], ["O", 0.3621, 0.6346, 0.2396], ["Si", 0.7525, 0.8507, 0.6934], ["Zr", 0.6207, 0.8217, 0.9394], ["Zr", 0.2068, 0.9674, 0.9201], ["O", 0.4949, 0.5411, 0.0126], ["O", 0.7538, 0.7375, 0.0323], ["Zr", 0.9158, 0.8466, 0.9799], ["O", 0.0723, 0.2187, 0.7788], ["O", 0.3059, 0.4019, 0.9614], ["Zr", 0.5022, 0.0434, 0.1239], ["Zr", 0.4269, 0.6807, 0.4121], ["Zr", 0.0195, 0.9942, 0.2025], ["Zr", 0.277, 0.8052, 0.1812], ["O", 0.6265, 0.0192, 0.9734], ["O", 0.2708, 0.3442, 0.7256], ["O", 0.7554, 0.4184, 0.2992], ["O", 0.7914, 0.1455, 0.8115], ["O", 0.4542, 0.7556, 0.8703], ["O", 0.599, 0.2686, 0.8806], ["O", 0.649, 0.6429, 0.8214], ["O", 0.9832, 0.6764, 0.9398], ["O", 0.8948, 0.2975, 0.1242], ["O", 0.4996, 0.8213, 0.5339], ["Zr", 0.7116, 0.5743, 0.4552], ["Zr", 0.7898, 0.0051, 0.4437], ["O", 0.8668, 0.2444, 0.6058], ["O", 0.9607, 0.4473, 0.7519], ["Zr", 0.6112, 0.2671, 0.3263], ["O", 0.0953, 0.2705, 0.5139], ["O", 0.0227, 0.9675, 0.8625], ["O", 0.5484, 0.5742, 0.5468], ["O", 0.0423, 0.7663, 0.5392], ["O", 0.6474, 0.1777, 0.1568], ["O", 0.1265, 0.116, 0.0626], ["O", 0.2362, 0.3686, 0.2238], ["O", 0.302, 0.0241, 0.5217], ["O", 0.2148, 0.8302, 0.7845], ["O", 0.1259, 0.5388, 0.5232], ["O", 0.4068, 0.8637, 0.3167], ["O", 0.6151, 0.8902, 0.7414], ["O", 0.0746, 0.4299, 0.0163], ["O", 0.4925, 0.1131, 0.3137], ["O", 0.8079, 0.8447, 0.8302], ["O", 0.6315, 0.0707, 0.5437], ["Zr", 0.4355, 0.4085, 0.5962], ["Zr", 0.2065, 0.3935, 0.4167], ["O", 0.835, 0.9535, 0.6236], ["O", 0.7886, 0.1778, 0.3731], ["O", 0.1782, 0.9413, 0.2869], ["O", 0.8963, 0.8449, 0.1797], ["Zr", 0.4047, 0.256, 0.869], ["O", 0.6077, 0.6519, 0.3241], ["Zr", 0.7232, 0.7663, 0.218], ["Zr", 0.3513, 0.5943, 0.88], ["Zr", 0.4696, 0.989, 0.4542], ["Si", 0.8596, 0.396, 0.6606], ["O", 0.5704, 0.8489, 0.1227], ["O", 0.2658, 0.7635, 0.493], ["O", 0.4719, 0.2166, 0.6845], ["O", 0.3254, 0.2769, 0.5015], ["Zr", 0.3825, 0.4657, 0.1437], ["O", 0.6796, 0.9143, 0.3371], ["O", 0.2491, 0.6468, 0.0423], ["Zr", 0.0616, 0.6172, 0.0815], ["Zr", 0.6321, 0.4746, 0.8961], ["O", 0.2869, 0.1039, 0.814]]}, "run_times": ["r²SCAN and HSE06 on the channel's crystal in our DFT code (4 atoms): 11 s on 16 vCPUs (Intel Xeon).", "melt, quench and vibrations of the glass with PET-MAD, 6 runs (99 atoms): 1,009 to 1,249 s each on 4 vCPUs (Intel Xeon).", "r²SCAN relaxation of the glass in our DFT code, 6 runs (99 atoms): 98 to 351 s each on 16 vCPUs (AMD EPYC, Intel Xeon).", "levels of the glass in our DFT code, once with HSE06 and twice with dielectric-dependent PBE0, 6 runs (99 atoms): 183 to 368 s each on 16 vCPUs (AMD EPYC).", "melt and quench of the insulator on the channel with PET-MAD, 10 runs (285 atoms): 648 to 1,609 s each on 16 vCPUs (AMD EPYC, Intel Xeon).", "r²SCAN relaxation of the stack in our DFT code, 10 runs (375 atoms): 331 to 1,126 s each on 16 vCPUs (AMD EPYC, Intel Xeon)."]}